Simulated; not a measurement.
{"material": "NbN on diamond(110)", "family": "contacts to diamond", "design": {"semiconductor": "diamond", "face": "(110)", "contact": "NbN", "termination": null}, "name": "NbN on diamond(110)", "semiconductor": "diamond", "semiconductor_face": "(110)", "contact": "NbN", "contact_structure": "rock salt", "contact_space_group": "Fm-3m", "spin": "none, so any magnetic order is left out", "terminating_element": null, "segregated_element": null, "method": "Periodic cells of alternating semiconductor and contact, each with two interfaces and its own orientation of the contact, which takes the strain. The learned potential PET-MAD chose each cell's endings and arrangement. Our DFT code then relaxed all but the semiconductor's middle in r²SCAN (PAW, 480 eV). A barrier joins r²SCAN's Fermi level to the bulk's HSE06 band edges through the electrostatic potential in that middle, with spin–orbit coupling in the valence edge. It and the interface energy are means of the cell's two interfaces. The interface energy is against the bulk semiconductor and a bulk supercell of the strained contact that is free to distort, at the chemical potentials given, which are in the middle of any range that is left free, and against the pure element for any added atoms. That supercell has the area in which the cell was searched, and is at least 8 Å thick. The interface energy with no reservoir has each cell at the potentials that favour it least, of those that the two crystals allow. A relaxation has settled once its forces are under 0.12 eV/Å and the next step promises under 0.03 eV, or once they are under 0.35 eV/Å and two steps have gained under 0.03 eV.", "check_against_measurements": {"summary": "This method failed its comparison with measurements on such contacts. Against published hole barriers of 38 contacts on bare or terminated diamond, it was 0.62 eV off (root mean square), and 0.31 eV too high on average. The difference between two contacts or terminations was 0.66 eV off, which ties with the 0.67 eV of predicting none. Compounds and interface energies are unchecked. That comparison came before terminated faces were made to keep their order, and a rerun of most of those cases was no better. The calculated gap is 5.30 eV, against a measured 5.47 (as quoted by Baumann and Nemanich, Journal of Applied Physics 83, 2072, 1998). So these values are this method's, and aren't known to be a real contact's.", "properties": {}}, "notes": ["with one cell, the barrier is that of the arrangement found, and another search could give a different one", "every interface is clean and at 0 K; the search lets the outer 3 to 4 Å of each crystal mix, which for a reactive metal can take up most or all of the contact, as that may be only 11 Å thick", "the search is short and can miss the lowest arrangement, and the barriers have no image lowering or band bending", "the k-mesh is shifted to leave out the zone's centre, so states at a band's very edge aren't sampled; a negative barrier means that the Fermi level lies in the band, and its size is rough", "VASP supplied the band edges' small steps from the k-mesh to the true extrema, and the spin–orbit shift"], "electron_barrier_eV": 4.03, "hole_barrier_eV": 1.26, "hse06_band_gap_eV": 5.3, "interface_energy_J_per_m2": 4.8, "interface_energy_with_no_reservoir_J_per_m2": 4.8, "values_are": "means over the cells", "cells_without_a_result": 0, "barrier_standard_error_eV": 0.14, "barrier_standard_error_is": "from the 0.14 eV by which such a contact's cells usually scatter", "chemical_potentials_against_the_elements_eV": {"C": 0.0, "Nb": -1.11, "N": -1.11}, "cells": [{"contact_face": "(110)", "contact_strains_percent": [-1.1, -1.1], "area_angstrom2": 26.9, "formula": "C72N16Nb16", "electron_barrier_eV": 4.03, "hole_barrier_eV": 1.26, "interface_energy_J_per_m2": 4.8, "k_mesh": [6, 4, 1], "largest_force_eV_per_angstrom": 0.271, "relaxation_settled": true, "thickest_mixed_layer_angstrom": 0.0, "contact_atoms": 32, "contact_atoms_over_3.6_angstrom_from_the_semiconductors": 20, "structure_from_the_learned_potential": {"lattice_angstrom": [[2.518, 3.561, 0.0], [-5.035, 3.561, 0.0], [-0.578, 1.566, 29.0]], "species": ["Nb", "N", "Nb", "N", "Nb", "N", "N", "Nb", "N", "N", "Nb", "Nb", "C", "C", "C", "C", "C", "C", "C", "C", "C", "C", "C", "C", "C", "C", "C", "C", "C", "C", "C", "C", "C", "C", "C", "C", "C", "C", "C", "C", "C", "C", "C", "C", "C", "C", "C", "C", "C", "C", "C", "C", "C", "C", "C", "C", "C", "C", "C", "C", "C", "C", "C", "C", "C", "C", "C", "C", "C", "C", "C", "C", "C", "C", "C", "C", "C", "C", "C", "C", "C", "C", "C", "C", "Nb", "Nb", "N", "N", "Nb", "N", "N", "Nb", "N", "Nb", "N", "Nb", "Nb", "Nb", "N", "N", "Nb", "Nb", "N", "N"], "cartesian_positions_angstrom": [[-1.064, 1.958, -12.125], [0.431, 3.575, -12.158], [-3.394, 3.592, -11.97], [-2.226, 5.435, -12.259], [-0.896, 4.536, -10.624], [0.312, 1.026, -10.494], [-2.16, 2.761, -10.334], [1.664, 2.742, -10.478], [-2.185, 5.298, -9.254], [0.407, 3.742, -9.249], [-0.76, 2.018, -8.815], [-3.641, 3.558, -8.676], [1.25, 1.781, -6.974], [-2.488, 6.221, -6.915], [-2.503, 2.64, -6.914], [-0.018, 2.578, -6.835], [-1.26, 1.791, -6.81], [-1.249, 5.488, -6.76], [-1.246, 4.428, -5.702], [-3.771, 4.452, -5.681], [0.005, 3.562, -5.682], [-0.003, 0.014, -5.668], [-2.51, 3.587, -5.671], [1.248, 4.419, -5.651], [1.263, 1.785, -4.417], [-2.514, 6.234, -4.41], [-2.516, 2.678, -4.406], [-0.0, 2.668, -4.407], [-1.256, 5.353, -4.4], [-1.263, 1.776, -4.4], [-2.518, 3.561, -3.147], [-1.259, 4.451, -3.147], [-2.518, 7.121, -3.147], [-3.777, 4.451, -3.147], [0.0, 3.561, -3.147], [-1.259, 0.89, -3.147], [-1.259, 5.341, -1.888], [-2.518, 2.67, -1.888], [-3.777, 5.341, -1.888], [-2.518, 6.231, -1.888], [-1.259, 1.78, -1.888], [0.0, 2.67, -1.888], [-2.518, 3.561, -0.629], [-1.259, 4.451, -0.629], [-2.518, 7.121, -0.629], [-3.777, 4.451, -0.629], [0.0, 3.561, -0.629], [1.259, 4.451, -0.629], [-1.259, 5.341, 0.629], [-2.518, 2.67, 0.629], [-3.777, 5.341, 0.629], [-2.518, 6.231, 0.629], [-1.259, 1.78, 0.629], [0.0, 2.67, 0.629], [-2.518, 3.561, 1.888], [-1.259, 4.451, 1.888], [-2.518, 7.121, 1.888], [-3.777, 4.451, 1.888], [0.0, 3.561, 1.888], [1.259, 4.451, 1.888], [-1.259, 5.341, 3.147], [-2.518, 2.67, 3.147], [-3.777, 5.341, 3.147], [-2.518, 6.231, 3.147], [-1.259, 1.78, 3.147], [0.0, 2.67, 3.147], [-1.254, 0.904, 4.398], [2.512, 3.559, 4.407], [-3.78, 4.445, 4.406], [-2.522, 3.557, 4.411], [0.005, 3.568, 4.409], [-1.265, 4.453, 4.416], [-1.254, 1.817, 5.653], [-2.522, 2.664, 5.678], [-2.533, 6.214, 5.671], [-1.274, 5.348, 5.688], [-0.007, 2.678, 5.697], [1.246, 1.805, 5.71], [-3.796, 4.3, 6.77], [1.247, 4.449, 6.818], [0.005, 3.667, 6.849], [-2.552, 3.582, 6.926], [-0.03, 0.035, 6.917], [-1.261, 4.465, 6.985], [-1.405, 6.256, 8.678], [0.742, 4.233, 8.824], [-0.424, 2.504, 9.262], [-2.866, 4.515, 9.262], [-1.681, 3.505, 10.489], [2.147, 3.486, 10.338], [-0.326, 5.219, 10.507], [0.881, 1.709, 10.634], [-2.828, 4.371, 12.269], [-1.661, 6.216, 11.978], [-0.443, 2.676, 12.169], [1.049, 4.296, 12.132], [0.818, 1.772, 13.691], [-1.536, 3.446, 13.853], [-0.34, 5.271, 13.54], [2.307, 3.392, 13.75], [0.939, 4.369, 15.155], [-1.416, 6.042, 15.32], [-2.905, 4.42, 15.261], [-0.257, 2.543, 15.472]]}, "structure_relaxed_in_r2scan": {"lattice_angstrom": [[2.518, 3.561, 0.0], [-5.035, 3.561, 0.0], [-0.778, 1.408, 29.064]], "species": ["Nb", "N", "Nb", "N", "Nb", "N", "N", "Nb", "N", "N", "Nb", "Nb", "C", "C", "C", "C", "C", "C", "C", "C", "C", "C", "C", "C", "C", "C", "C", "C", "C", "C", "C", "C", "C", "C", "C", "C", "C", "C", "C", "C", "C", "C", "C", "C", "C", "C", "C", "C", "C", "C", "C", "C", "C", "C", "C", "C", "C", "C", "C", "C", "C", "C", "C", "C", "C", "C", "C", "C", "C", "C", "C", "C", "C", "C", "C", "C", "C", "C", "C", "C", "C", "C", "C", "C", "Nb", "Nb", "N", "N", "Nb", "N", "N", "Nb", "N", "Nb", "N", "Nb", "Nb", "Nb", "N", "N", "Nb", "Nb", "N", "N"], "cartesian_positions_angstrom": [[-0.921, 1.911, -12.201], [0.533, 3.553, -12.113], [-3.215, 3.613, -12.121], [-2.168, 5.559, -12.19], [-0.78, 4.567, -10.685], [0.434, 1.041, -10.543], [-2.047, 2.774, -10.441], [1.72, 2.79, -10.408], [-2.031, 5.326, -9.272], [0.453, 3.75, -9.261], [-0.703, 1.983, -8.813], [-3.603, 3.647, -8.711], [1.26, 1.796, -6.982], [-2.479, 6.234, -6.909], [-2.516, 2.618, -6.907], [-0.015, 2.598, -6.833], [-1.257, 1.789, -6.803], [-1.254, 5.487, -6.726], [-1.251, 4.414, -5.703], [-3.772, 4.458, -5.683], [0.007, 3.558, -5.686], [0.009, 0.022, -5.665], [-2.517, 3.582, -5.674], [1.257, 4.421, -5.659], [1.264, 1.79, -4.415], [-2.509, 6.234, -4.406], [-2.512, 2.67, -4.409], [-0.001, 2.668, -4.403], [-1.255, 5.352, -4.4], [-1.254, 1.772, -4.399], [-2.518, 3.561, -3.147], [-1.259, 4.451, -3.147], [-2.518, 7.121, -3.147], [-3.777, 4.451, -3.147], [0.0, 3.561, -3.147], [-1.259, 0.89, -3.147], [-1.259, 5.341, -1.888], [-2.518, 2.67, -1.888], [-3.777, 5.341, -1.888], [-2.518, 6.231, -1.888], [-1.259, 1.78, -1.888], [0.0, 2.67, -1.888], [-2.518, 3.561, -0.629], [-1.259, 4.451, -0.629], [-2.518, 7.121, -0.629], [-3.777, 4.451, -0.629], [0.0, 3.561, -0.629], [1.259, 4.451, -0.629], [-1.259, 5.341, 0.629], [-2.518, 2.67, 0.629], [-3.777, 5.341, 0.629], [-2.518, 6.231, 0.629], [-1.259, 1.78, 0.629], [0.0, 2.67, 0.629], [-2.518, 3.561, 1.888], [-1.259, 4.451, 1.888], [-2.518, 7.121, 1.888], [-3.777, 4.451, 1.888], [0.0, 3.561, 1.888], [1.259, 4.451, 1.888], [-1.259, 5.341, 3.147], [-2.518, 2.67, 3.147], [-3.777, 5.341, 3.147], [-2.518, 6.231, 3.147], [-1.259, 1.78, 3.147], [0.0, 2.67, 3.147], [-1.252, 0.897, 4.399], [2.523, 3.559, 4.409], [-3.773, 4.439, 4.396], [-2.523, 3.554, 4.409], [0.006, 3.568, 4.401], [-1.265, 4.441, 4.413], [-1.243, 1.81, 5.658], [-2.514, 2.644, 5.667], [-2.511, 6.205, 5.673], [-1.254, 5.333, 5.681], [0.006, 2.676, 5.686], [1.261, 1.813, 5.699], [-3.774, 4.305, 6.726], [1.27, 4.442, 6.802], [0.025, 3.637, 6.832], [-2.551, 3.554, 6.909], [0.008, 0.049, 6.905], [-1.255, 4.432, 6.978], [-1.425, 6.144, 8.71], [0.71, 4.249, 8.812], [-0.446, 2.482, 9.26], [-2.997, 4.467, 9.271], [-1.712, 3.443, 10.407], [2.054, 3.458, 10.441], [-0.426, 5.191, 10.543], [0.787, 1.665, 10.684], [-2.858, 4.235, 12.19], [-1.812, 6.18, 12.12], [-0.526, 2.677, 12.112], [0.927, 4.32, 12.201], [0.77, 1.641, 13.587], [-1.592, 3.288, 13.815], [-0.506, 5.202, 13.673], [2.157, 3.342, 13.853], [0.824, 4.353, 15.248], [-1.537, 6.004, 15.477], [-2.923, 4.303, 15.21], [-0.263, 2.44, 15.391]]}}], "notes_on_the_results": {"notes": ["at this strain the contact's ideal crystal is unstable, and distorts in the cell as it does in the bulk; the interface energy is rough, since a thin film needn't distort just as that bulk does, and each 0.03 eV an atom between them is worth about 0.3 J/m², or 6% of the interface energy"]}, "run_times": ["structure search with the learned potential PET-MAD (104 atoms): 608 s on 16 vCPUs (AMD EPYC).", "r²SCAN relaxation in our DFT code (104 atoms): 143 s on 16 vCPUs (AMD EPYC).", "r²SCAN single point in our DFT code (104 atoms): 66 s on 16 vCPUs (AMD EPYC).", "relaxation of the strained bulk contact with the learned potential PET-MAD (2 atoms): 19 s on 4 vCPUs (AMD EPYC).", "relaxations of a shaken bulk supercell with the learned potential PET-MAD (24 atoms): 29 s on 16 vCPUs (AMD EPYC).", "r²SCAN relaxation of a bulk supercell of the contact in our DFT code (24 atoms): 41 s on 16 vCPUs (AMD EPYC).", "r²SCAN single point of a bulk supercell of the contact in our DFT code, 2 runs (24 atoms): 16 to 18 s each on 16 vCPUs (AMD EPYC).", "r²SCAN single points of the bulk references in our DFT code (2 atoms): 8 s on 16 vCPUs (Intel Xeon)."]}